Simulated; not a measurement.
{"formula": "Cu2HgGeSe2S2", "space_group": "Fmm2", "property": "dielectric response", "method": {"name": "r²SCAN perturbation theory, at 0 K", "program": "dft", "known_error": "In our tests against measurements, in r²SCAN, electronic permittivities were typically 5% off (81 crystals)."}, "notes": ["The values leave out spin–orbit coupling.", "The remaining notes are on the crystal's structure and ground state.", "r²SCAN puts Cu's and Ag's filled d levels too high, so such a compound's gap is typically 0.6 to 1.1 eV too narrow, and can close."], "caution": "Some of these results are doubtful; see the notes after them.", "structure": {"cell": {"a": 7.966, "b": 8.006, "c": 10.794}, "sites": [["Cu", "8b", 0.25, 0.25, 0], ["Hg", "4a", 0, 0, 0.2334], ["Ge", "4a", 0, 0, 0.7306], ["Se", "8c", 0, 0.2288, 0.8725], ["S", "8d", 0.2246, 0, 0.6008]], "relaxed_in": "r²SCAN", "starting_structure": "a calculated one from the Open Quantum Materials Database"}, "values": {"static_permittivity": null, "electronic_permittivity": null, "ionic_permittivity": null, "refractive_index": null, "principal_refractive_indices": null, "birefringence": null, "reflectance_below_the_gap": null, "electronic_polarisability_Å3_per_formula_unit": null, "static_permittivity_tensor": null, "electronic_permittivity_tensor": null, "born_charges_e": null, "infrared_active_frequencies_cm-1": null, "permittivity_that_each_adds": null, "other_optical_frequencies_cm-1": null, "highest_polar_longitudinal_frequency_cm-1": null}, "ground_state": {"method": "r²SCAN", "program": "dft", "energy_above_hull_meV_per_atom": 23, "magnetic_order": "none"}, "notes_on_the_results": {"notes": ["The k-mesh may be coarse for the vibrations. It wasn't refined further, since a small error in their forces would change the static permittivity by under 4%.", "The numbers that follow are only as calculated, and are too unsure to count as results. In r²SCAN the least direct gap is only 0.22 eV, under our limit of 0.3 eV, below which the response to a field may not be converged.", "Electronic permittivity ε∞, with the ions held: 12.25 along a, 13.37 along b and 12.74 along c, with a mean of 12.79. Well below the gap and above the vibrations, the mean gives a refractive index of 3.576, and the birefringence is 0.157. The least direct gap is only 0.22 eV in r²SCAN, whose gaps are usually too narrow, so the electronic permittivity and the figures that follow from it may be too large. In our tests r²SCAN's ε∞ was 7% above measurement in GaAs, but 29% in Cu₂O, whose band edge has d states.", "Born charges in e, as means over directions: Cu +0.99, Hg +2.83 (principal values +2.24, +3.06 and +3.20), Ge +2.84, Se −1.69 (principal values −2.70, −1.57 and −0.81), S −2.14 (principal values −3.32, −1.84 and −1.25). For a shift and a field along c they are +0.94, +2.24, +2.74, −1.57 and −1.86.", "Static permittivity, with the ions free and the cell held: 19.8 along a, 18.4 along b and 15.7 along c, with a mean of 18.0. Of the 5.21 that the ions add to the mean permittivity, 0.79 comes from the vibration at 34 cm⁻¹ (kinetic energy 55% Hg, 23% Cu and 20% Se), 0.61 from that at 42 cm⁻¹ (41% Hg, 38% Cu and 11% S) and 0.53 from that at 232 cm⁻¹ (82% S). The polar vibrations' mean frequency, weighted by what each adds and taken over inverse squares, is 65 cm⁻¹.", "Optical vibrations at Γ, without the longitudinal shift, run from 34 to 338 cm⁻¹, and number 21. The lowest optical vibration's kinetic energy is 55% Hg, 23% Cu and 20% Se, and the highest one's 73% S and 25% Ge. With the field that a long polar wave brings, the highest frequency in any direction is 351 cm⁻¹."]}, "run_times": {"this_property": ["r²SCAN DFPT Γ-point phonons, permittivity and Born charges with their ground state (8 atoms, 245 k-points, 11×11×11 k-mesh for the density and further k-points of its own for the field's response): 2.1 min on 16 vCPUs (AMD EPYC)."]}}